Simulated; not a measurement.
{"formula": "Li2Ca3N6", "space_group": "Pmma", "property": "Bader charges", "method": {"name": "r²SCAN, with Bader's analysis of the density", "program": "our DFT code", "known_error": "In our tests on over 100 crystals, our DFT code's and VASP's mean charges of an element differed by 0.01 e in the median, and by about 0.3 e at most, in perchlorates, where our DFT code's match a calculation with all the electrons."}, "notes": ["Sites are numbered by element in the order of the structure's list, and are given only where an element's atoms differ by 0.05 e or more.", "A range is over the atoms of one site, which the magnetic order or its distortion makes unlike.", "A Bader charge is not an oxidation state: in a salt it's usually smaller, and in an alloy it also counts how the atoms share the space.", "Our own script averages the atoms' charges, and gives any maximum of the density on a bond between two like atoms of a non-metal or metalloid to those atoms.", "Electrons between the atoms, as in an electride, count as an atom's unless the density has a maximum there."], "caution": "The crystal's structure or ground state is in some doubt; see the notes after the results.", "values": {"mean_charges_e": {"Li": 0.88, "Ca": 1.39, "N": -0.93}, "charges_of_unlike_sites_e": {"N1": {"from": -0.95, "to": -0.9}, "N2": -0.91, "N3": -0.91, "N4": -0.95, "N5": -0.96, "N6": -0.91}, "mean_basin_volumes_Å3": {"Li": 3.0, "Ca": 13.4, "N": 13.3}, "electrons_outside_the_atoms_per_formula_unit": 0.37}, "structure": {"cell": {"a": 4.778, "b": 14.042, "c": 8.1}, "sites": [["Li", "4g", 0, 0.167, 0], ["Li", "4h", 0, 0.3326, 0.5], ["Ca", "2e", 0.25, 0, 0.1801], ["Ca", "2f", 0.25, 0.5, 0.6811], ["Ca", "4k", 0.25, 0.1615, 0.6615], ["Ca", "4k", 0.25, 0.3407, 0.1583], ["N", "4k", 0.25, 0.0463, 0.8928], ["N", "4k", 0.25, 0.1738, 0.2328], ["N", "4k", 0.25, 0.2188, 0.3726], ["N", "4k", 0.25, 0.2805, 0.8738], ["N", "4k", 0.25, 0.3276, 0.7339], ["N", "4k", 0.25, 0.4539, 0.3926]], "relaxed_in": "r²SCAN", "starting_structure": "a measured one from the Crystallography Open Database"}, "ground_state": {"method": "r²SCAN", "program": "our DFT code", "energy_above_hull_meV_per_atom": 74, "magnetic_order": "ferrimagnetic", "kind_of_order_is_decided_in_this_method": false}, "notes_on_the_results": {"notes": ["The density has maxima away from the nuclei, whose 0.37 electrons per formula unit belong to no atom.", "The basins leave out 7% of the cell, where the density is under 0.001 electrons per bohr³ or belongs to no atom.", "The remaining notes are on the crystal's structure and ground state.", "The crystal's structure is within 0.1 Å of space group P6_3/mcm.", "The magnetic order is undecided, since the lowest states are too close to rank with confidence. DFT often gives a metal weak moments that the real one lacks, so this one's may not be real.", "In its magnetic order, a distortion shifts atoms by up to 0.02 Å, which is averaged out in the structure that is given."]}, "run_times": {"this_property": ["Our DFT code, r²SCAN single point with Bader charges (44 atoms, 162 k-points, spin-polarised): 3.2 min on 16 vCPUs (AMD EPYC)."]}}